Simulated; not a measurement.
{"formula": "KFeHfS3", "space_group": "P2_1/m", "property": "orbital make-up of the electronic states", "method": {"name": "r²SCAN, with Löwdin's projections of the states", "program": "our DFT code", "known_error": "In our tests on 61 crystals, our DFT code and VASP agreed within 0.05 eV on a centre and 1 point on a share nine times in ten, but another choice of orbitals often changes a share by 10 to 60% of itself, and typically moves a centre by 0.1 eV, or by 0.3 for an early metal's d and 0.7 for a metal's p."}, "notes": ["Our DFT code projects the states on free atoms' orbitals, made orthogonal by Löwdin's method, and our own script averages over energy, so counts and shares are approximate.", "A shell's centre is the mean energy of the middle 80% of its filled states, over all its element's atoms, and its marks are the means around their 10% and 90% points. Its count includes its share of the bonds, so a formally empty shell has one too.", "Energies are from the valence-band top, and states are counted down to −12 eV, or −17 for K 3p, Hf 5d and S 3p. A shell may have gaps between its marks, so its centre is a mean and needn't be a level. Weight in a distant band can pull a mark far out, and the centre too.", "The shares of the highest filled and the lowest empty state are means over any states that are degenerate with them. Those within 0.3 eV can differ, since a flatter band nearby can outweigh that state.", "The rest of the states lies in shells that aren't named, such as most elements' outer s, or in no orbital, as between the atoms. Most metals' empty p shells aren't projected on, so their neighbours' counts and shares take in part of that weight.", "These states are calculated without spin–orbit coupling, which would split Hf 5d.", "The remaining notes are on the crystal's structure and ground state.", "r²SCAN's large moments can open a gap in a chalcogenide or pnictide of Fe, Co or Ni that is really a metal, as FeSe is, though a real gap may also be over twice as wide.", "r²SCAN can choose the wrong magnetic order, or give one to a crystal that really has none.", "r²SCAN puts the magnetic metals Cr, Fe and Co too low in energy beside many of their compounds, so this crystal's energy above the hull may be too high."], "values": {"filled_shells": {"K 3p": {"electrons_per_atom": 6.0, "centre_eV": -14.59, "lower_mark_eV": -14.8, "upper_mark_eV": -14.1}, "Fe 3d": {"electrons_per_atom": 6.7, "centre_eV": -2.43, "lower_mark_eV": -4.9, "upper_mark_eV": -0.3}, "Hf 5d": {"electrons_per_atom": 2.8, "centre_eV": null, "lower_mark_eV": null, "upper_mark_eV": -0.7}, "S 3p": {"electrons_per_atom": 4.8, "centre_eV": -3.86, "lower_mark_eV": -5.6, "upper_mark_eV": -1.9}}, "shares_within_0.3_eV_of_the_valence_band_top_percent": {"Fe 3d": 70, "S 3p": 15, "Hf 5d": 11, "the rest": 4}, "shares_within_0.3_eV_of_the_conduction_band_bottom_percent": {"Hf 5d": 58, "S 3p": 16, "Fe 3d": 14, "the rest": 12}, "shares_of_the_highest_filled_state_percent": {"Fe 3d": 77, "S 3p": 14, "Hf 5d": 4, "the rest": 4}, "shares_of_the_lowest_empty_state_percent": {"Hf 5d": 61, "S 3p": 14, "Fe 3d": 11, "the rest": 15}}, "structure": {"cell": {"a": 8.456, "b": 3.714, "c": 9.185, "beta": 112.38}, "sites": [["K", "2e", 0.2238, 0.25, 0.246], ["Fe", "2e", 0.0928, 0.25, 0.6089], ["Hf", "2e", 0.6899, 0.25, 0.1596], ["S", "2e", 0.1176, 0.25, 0.8678], ["S", "2e", 0.5299, 0.25, 0.8522], ["S", "2e", 0.792, 0.25, 0.4653]], "relaxed_in": "r²SCAN", "starting_structure": "a calculated one from the Alexandria database"}, "ground_state": {"method": "r²SCAN", "program": "our DFT code", "energy_above_hull_meV_per_atom": 23, "magnetic_order": "antiferromagnetic"}, "notes_on_the_results": {"notes": ["Part of Hf 5d lies far down, among the s bands, which pull its lower mark down to −11.5 eV, and can pull its centre too, which comes out at −4.29 eV, so neither is given as a value.", "The highest energy at which K 3p holds most of the states is −14.33 eV, with no empty range between that and the next filled states."]}, "run_times": {"this_property": ["Our DFT code, r²SCAN single point with density of states (12 atoms, 128 k-points, 735-point k-mesh for the density of states, spin-polarised): 3.2 min on 16 vCPUs (Intel Xeon)."]}}